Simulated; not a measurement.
{"formula": "Mn2Ni4Zn3", "space_group": "P-3m1", "property": "electric field gradients and quadrupole couplings", "method": {"name": "r²SCAN", "program": "our DFT code", "known_error": "In our tests on 74 crystals, none a known magnet or with a U, 83 quadrupole couplings lay typically 10% from the measured ones, but small ones can be far off, and in four salts with nearly degenerate d orbitals Fe's Mössbauer splittings were mostly 1.6 to 3 times too large."}, "notes": ["The gradients are for atoms at rest. Vzz is the tensor's principal value of largest size. A coupling is the size of eQVzz/h, for the isotope's tabulated quadrupole moment Q (Stone, IAEA, INDC(NDS)-0833, 2021). A site's number counts its element's sites in the structure's order.", "The gradients are those of the magnetic state, whose order, uneven filling of the orbitals or slight distortion can give a site a gradient or an asymmetry that the structure's symmetry forbids. Where it makes a site's atoms differ, the largest is given. An NQR line leaves out the hyperfine field of that order, which would split it.", "The remaining notes are on the crystal's structure and ground state.", "r²SCAN can give a metal moments that are too large, or that the real one lacks, and can choose the wrong order."], "caution": "Some of these results are doubtful; see the notes after them.", "structure": {"cell": {"a": 4.066, "c": 7.568}, "sites": [["Mn", "2d", "1/3", "2/3", 0.2182], ["Ni", "2c", 0, 0, 0.3306], ["Ni", "2d", "1/3", "2/3", 0.891], ["Zn", "1a", 0, 0, 0], ["Zn", "2d", "1/3", "2/3", 0.5662]], "relaxed_in": "r²SCAN", "starting_structure": "a calculated one from the Alexandria database"}, "values": {"sites": {"Mn": {"Vzz_1e21_V_per_m2": 1.52, "asymmetry": 0.0, "Vzz_axis": "along c (along its bonds to Ni and Zn)", "isotope": "55Mn", "quadrupole_coupling_size_MHz": 12.2, "highest_NQR_line_MHz": 3.65}, "Ni1": {"Vzz_1e21_V_per_m2": -0.29, "asymmetry": 0.02, "isotope": "61Ni", "quadrupole_coupling_size_MHz": 1.13, "highest_NQR_line_MHz": 0.563}, "Ni2": {"Vzz_1e21_V_per_m2": -0.69, "asymmetry": 0.0, "isotope": "61Ni", "quadrupole_coupling_size_MHz": 2.72, "highest_NQR_line_MHz": 1.36}, "Zn1": {"Vzz_1e21_V_per_m2": -0.22, "asymmetry": 0.0, "isotope": "67Zn", "quadrupole_coupling_size_MHz": 0.656, "highest_NQR_line_MHz": 0.197}, "Zn2": {"Vzz_1e21_V_per_m2": -0.29, "asymmetry": 0.04, "isotope": "67Zn", "quadrupole_coupling_size_MHz": 0.852, "highest_NQR_line_MHz": 0.255}}}, "ground_state": {"method": "r²SCAN", "program": "our DFT code", "energy_above_hull_meV_per_atom": 31, "magnetic_order": "ferromagnetic"}, "notes_on_the_results": {"notes": ["By Löwdin's projections, Mn's d orbitals hold 5.72 electrons, and dxy + dx²−y² − (dxz + dyz)/2 − dz² is +0.01, with z along the axis of Vzz. These counts move charge from anions to cations, so they compare only between sites with like neighbours, and to about 0.03 electron. A positive imbalance makes Vzz more positive, but uneven p orbitals, which aren't counted, often outweigh it.", "The gradient at Ni1 and Ni2 is less sure than the known error says. In our repeats of gradients over 0.3 × 10²¹ V/m² that passed our other checks, our DFT code's and VASP's sizes differed by over a quarter at 17 of 48 sites of Ni and 12 of 44 of Ir, against 4% of all others.", "At Ni1, Ni2, Zn1 and Zn2, a coarser mesh of k-points may change the gradient by up to a quarter, or by 0.04 × 10²¹ V/m² where it is small.", "The remaining notes are on the crystal's structure and ground state.", "The crystal's relaxation moved far from the starting structure.", "The crystal's relaxation began in space group C2/m with 9 atoms in the primitive cell, and ended within 0.03 Å of the higher symmetry of space group P-3m1."]}, "run_times": {"this_property": ["Our DFT code, r²SCAN single point with electric field gradients, 2 runs (9 atoms, spin-polarised): 1.8 min (1,792 k-points) and 5.0 min (3,780 k-points) on 16 vCPUs (AMD EPYC).", "Our DFT code, r²SCAN single point (9 atoms, 864 k-points, spin-polarised): 74 s on 16 vCPUs (AMD EPYC).", "Together these used 2.1 vCPU-hours."]}}